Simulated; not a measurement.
{"material": "monolayer GeS on Os(0001)", "family": "contacts to monolayer semiconductors", "design": {"channel": "GeS", "contact": "Os", "face": null}, "system": "monolayer GeS on Os(0001)", "channel": "GeS", "contact": "Os", "contact_structure": "hcp", "contact_face": "(0001)", "method": "One unstrained sheet on a slab of the contact, relaxed in r²SCAN+rVV10 by our DFT code, with 0.1 eV of Gaussian smearing, from a structure that the learned potential PET-MAD had chosen and relaxed. The free sheet's HSE06 band edges, with spin–orbit shifts from r²SCAN in VASP, are placed by the electrostatic potential at the sheet's innermost atoms. The values are the cells' weighted mean.", "check_against_measurements": {"summary": "Against published spectra of 18 monolayers on clean conductors (such as those of Bruix et al.), hole barriers were 0.20 eV off (root mean square, and 0.64 at worst), and the change from one channel to another 0.13 eV off, while three monolayer transistors' electron barriers (Xing et al. and Liu et al.) were 0.16 to 0.63 eV under the calculated ones. The change from one contact to another is much less sure: in those spectra it was 0.23 eV off, no better than predicting no change (0.20), and in devices, mostly of thicker flakes that were calculated as one sheet, it was 0.34 eV off against 0.42, a gain that rests on one laboratory's series, with only 5 of 14 large calculated changes measured at half their size or more. One more measured contact gave no result, as its relaxation didn't settle. A later comparison, with one spectrum each of MoSSe, WSSe, PtTe₂, phosphorene, arsenene and PbI₂ (such as that of Sakano et al.), was worse: their hole barriers were 0.38 eV off (0.73 for phosphorene), and a change of channel 0.41 eV, against 0.73 for predicting none. Beyond those, only the dichalcogenides of Mo and W, PtSe₂, InSe and GaSe were compared. The other properties, the metallic compounds and most of the other contacts weren't.", "properties": {"electron barrier": {"bar": "missed, with an error of 0.23 eV in a change of contact in spectra, against 0.20 for predicting no change, though it met the bar in devices and, over all the spectra, for a change of channel", "least_change_taken_as_resolved": "0.45 eV"}, "hole barrier": {"bar": "missed, with an error of 0.23 eV in a change of contact in spectra, against 0.20 for predicting no change, though it met the bar in devices and, over all the spectra, for a change of channel", "least_change_taken_as_resolved": "0.45 eV"}}, "failed": {"a barrier's change between two contacts, against spectra": "an error in a change of 0.23 eV, against a bar of 0.40 and 0.20 for predicting no change, though it beat that against devices"}}, "limits": "This is an ideal, clean and static contact to an undoped sheet, unlike a metal that is evaporated straight onto one. The free sheet's edges are moved rigidly, which leaves out the contact's screening of the gap and the mixing of their states. Barriers read from transistors can be far lower. Only pure Fe, Co and Ni have spin, and no charge density wave is looked for, though a contact's free top layer can relax into one. The sheet can shift one thin slab's work function by up to about 0.3 eV.", "caution": "Some of these results are doubtful; see the notes after them.", "definitions": "The electron barrier is the sheet's conduction edge less the Fermi level, and the hole barrier the Fermi level less its valence edge. The spacing is between the two facing planes of atoms. The work of separation parts the two without letting either relax.", "free_sheet": {"structure": "puckered", "lattice_A": [3.532, 4.607], "ionisation_energy_eV": 5.555, "electron_affinity_eV": 3.155}, "values": {"electron_barrier_eV": 0.822, "hole_barrier_eV": 1.577, "work_function_of_slab_underside_eV": 5.451, "vacuum_level_change_on_adding_sheet_eV": -1.427, "rigid_work_of_separation_J_per_m2": 2.293, "spacing_between_outer_planes_A": 2.233}, "cells": [{"contact_thickness": "5 planes", "contact_strains": [0.0347, -0.0262], "area_A2": 65.09, "weight": 0.5, "values": {"electron_barrier_eV": 0.857, "hole_barrier_eV": 1.543, "work_function_of_slab_underside_eV": 5.44, "vacuum_level_change_on_adding_sheet_eV": -1.386, "rigid_work_of_separation_J_per_m2": 2.307, "spacing_between_outer_planes_A": 2.233}, "largest_force_eV_per_A": 0.033, "structure_from_learned_potential": {"cell_A": [[0.0, 4.607, 0.0], [-14.13, 0.0, 0.0], [0.0, 0.0, 27.598]], "symbols": ["Ge", "Ge", "S", "S", "Ge", "Ge", "S", "S", "Ge", "Ge", "S", "S", "Ge", "Ge", "S", "S", "Os", "Os", "Os", "Os", "Os", "Os", "Os", "Os", "Os", "Os", "Os", "Os", "Os", "Os", "Os", "Os", "Os", "Os", "Os", "Os", "Os", "Os", "Os", "Os", "Os", "Os", "Os", "Os", "Os", "Os", "Os", "Os", "Os", "Os", "Os", "Os", "Os", "Os", "Os", "Os", "Os", "Os", "Os", "Os", "Os", "Os", "Os", "Os", "Os", "Os"], "positions_A": [[-24.923, 4.123, 17.893], [-23.064, 6.487, 20.309], [-24.796, 4.817, 20.223], [-23.252, 7.222, 18.057], [-21.192, 5.127, 17.377], [-19.322, 6.482, 20.301], [-21.193, 5.029, 19.672], [-19.132, 7.225, 18.051], [-17.45, 4.117, 17.894], [-15.838, 6.384, 20.598], [-17.583, 4.813, 20.223], [-15.772, 7.071, 18.196], [-14.122, 4.068, 17.928], [-12.415, 6.387, 20.598], [-14.124, 4.773, 20.291], [-12.474, 7.073, 18.197], [-1.431, 2.324, 15.574], [0.002, 0.054, 15.555], [-4.279, 2.328, 15.557], [-2.85, 0.053, 15.548], [-7.064, 2.354, 15.541], [-5.615, 0.013, 15.517], [-9.849, 2.328, 15.557], [-8.512, 0.015, 15.517], [-12.698, 2.324, 15.574], [-11.278, 0.053, 15.548], [-1.413, 0.768, 13.445], [0.0, 3.071, 13.445], [-4.239, 0.768, 13.445], [-2.826, 3.071, 13.445], [-7.065, 0.768, 13.445], [-5.652, 3.071, 13.445], [-9.891, 0.768, 13.445], [-8.478, 3.071, 13.445], [-12.717, 0.768, 13.445], [-11.304, 3.071, 13.445], [-1.413, 2.303, 11.267], [0.0, 0.0, 11.267], [-4.239, 2.303, 11.267], [-2.826, 0.0, 11.267], [-7.065, 2.303, 11.267], [-5.652, 0.0, 11.267], [-9.891, 2.303, 11.267], [-8.478, 0.0, 11.267], [-12.717, 2.303, 11.267], [-11.304, 0.0, 11.267], [-1.413, 0.768, 9.086], [0.0, 3.071, 9.086], [-4.239, 0.768, 9.086], [-2.826, 3.071, 9.086], [-7.065, 0.768, 9.086], [-5.652, 3.071, 9.086], [-9.891, 0.768, 9.086], [-8.478, 3.071, 9.086], [-12.717, 0.768, 9.086], [-11.304, 3.071, 9.086], [-1.413, 2.303, 7.0], [0.0, 0.0, 7.0], [-4.239, 2.303, 7.0], [-2.826, 0.0, 7.0], [-7.065, 2.303, 7.0], [-5.652, 0.0, 7.0], [-9.891, 2.303, 7.0], [-8.478, 0.0, 7.0], [-12.717, 2.303, 7.0], [-11.304, 0.0, 7.0]]}, "structure_after_dft": {"cell_A": [[0.0, 4.607, 0.0], [-14.13, 0.0, 0.0], [0.0, 0.0, 27.598]], "symbols": ["Ge", "Ge", "S", "S", "Ge", "Ge", "S", "S", "Ge", "Ge", "S", "S", "Ge", "Ge", "S", "S", "Os", "Os", "Os", "Os", "Os", "Os", "Os", "Os", "Os", "Os", "Os", "Os", "Os", "Os", "Os", "Os", "Os", "Os", "Os", "Os", "Os", "Os", "Os", "Os", "Os", "Os", "Os", "Os", "Os", "Os", "Os", "Os", "Os", "Os", "Os", "Os", "Os", "Os", "Os", "Os", "Os", "Os", "Os", "Os", "Os", "Os", "Os", "Os", "Os", "Os"], "positions_A": [[-24.945, 4.028, 17.856], [-23.086, 6.384, 20.226], [-24.833, 4.729, 20.192], [-23.286, 7.123, 17.98], [-21.194, 4.912, 17.383], [-19.302, 6.384, 20.226], [-21.194, 4.913, 19.684], [-19.101, 7.123, 17.981], [-17.443, 4.027, 17.856], [-15.825, 6.309, 20.557], [-17.555, 4.729, 20.192], [-15.763, 6.992, 18.121], [-14.129, 3.985, 17.888], [-12.433, 6.309, 20.557], [-14.129, 4.699, 20.284], [-12.494, 6.992, 18.12], [-1.423, 2.316, 15.542], [0.0, 0.032, 15.516], [-4.28, 2.327, 15.525], [-2.841, 0.033, 15.52], [-7.065, 2.346, 15.501], [-5.645, 0.031, 15.468], [-9.849, 2.327, 15.525], [-8.485, 0.031, 15.468], [-12.707, 2.316, 15.542], [-11.289, 0.033, 15.52], [-1.413, 0.768, 13.434], [0.0, 3.071, 13.434], [-4.239, 0.768, 13.434], [-2.826, 3.071, 13.434], [-7.065, 0.768, 13.434], [-5.652, 3.071, 13.434], [-9.891, 0.768, 13.434], [-8.478, 3.071, 13.434], [-12.717, 0.768, 13.434], [-11.304, 3.071, 13.434], [-1.413, 2.303, 11.27], [0.0, 0.0, 11.27], [-4.239, 2.303, 11.27], [-2.826, 0.0, 11.27], [-7.065, 2.303, 11.27], [-5.652, 0.0, 11.27], [-9.891, 2.303, 11.27], [-8.478, 0.0, 11.27], [-12.717, 2.303, 11.27], [-11.304, 0.0, 11.27], [-1.413, 0.768, 9.1], [0.0, 3.071, 9.1], [-4.239, 0.768, 9.1], [-2.826, 3.071, 9.1], [-7.065, 0.768, 9.1], [-5.652, 3.071, 9.1], [-9.891, 0.768, 9.1], [-8.478, 3.071, 9.1], [-12.717, 0.768, 9.1], [-11.304, 3.071, 9.1], [-1.413, 2.303, 7.036], [0.0, 0.0, 7.036], [-4.239, 2.303, 7.036], [-2.826, 0.0, 7.036], [-7.065, 2.303, 7.036], [-5.652, 0.0, 7.036], [-9.891, 2.303, 7.036], [-8.478, 0.0, 7.036], [-12.717, 2.303, 7.036], [-11.304, 0.0, 7.036]]}}, {"contact_thickness": "6 planes", "contact_strains": [0.0347, -0.0262], "area_A2": 65.09, "weight": 0.5, "values": {"electron_barrier_eV": 0.788, "hole_barrier_eV": 1.612, "work_function_of_slab_underside_eV": 5.462, "vacuum_level_change_on_adding_sheet_eV": -1.468, "rigid_work_of_separation_J_per_m2": 2.28, "spacing_between_outer_planes_A": 2.232}, "largest_force_eV_per_A": 0.024, "structure_from_learned_potential": {"cell_A": [[0.0, 4.607, 0.0], [-14.13, 0.0, 0.0], [0.0, 0.0, 29.761]], "symbols": ["Ge", "Ge", "S", "S", "Ge", "Ge", "S", "S", "Ge", "Ge", "S", "S", "Ge", "Ge", "S", "S", "Os", "Os", "Os", "Os", "Os", "Os", "Os", "Os", "Os", "Os", "Os", "Os", "Os", "Os", "Os", "Os", "Os", "Os", "Os", "Os", "Os", "Os", "Os", "Os", "Os", "Os", "Os", "Os", "Os", "Os", "Os", "Os", "Os", "Os", "Os", "Os", "Os", "Os", "Os", "Os", "Os", "Os", "Os", "Os", "Os", "Os", "Os", "Os", "Os", "Os", "Os", "Os", "Os", "Os", "Os", "Os", "Os", "Os", "Os", "Os"], "positions_A": [[-21.188, 1.762, 20.09], [-19.48, 4.082, 22.76], [-21.188, 2.467, 22.453], [-19.54, 4.768, 20.359], [-17.859, 1.819, 20.056], [-16.0, 4.183, 22.473], [-17.731, 2.512, 22.387], [-16.188, 4.916, 20.221], [-14.127, 2.823, 19.541], [-12.257, 4.182, 22.464], [-14.127, 2.727, 21.837], [-12.066, 4.923, 20.214], [-10.384, 1.816, 20.058], [-8.77, 4.08, 22.761], [-10.518, 2.512, 22.386], [-8.708, 4.767, 20.36], [-1.447, 2.318, 17.68], [0.001, 0.051, 17.704], [-4.213, 2.357, 17.712], [-2.784, 0.024, 17.72], [-7.063, 2.357, 17.718], [-5.633, 0.02, 17.737], [-9.915, 2.356, 17.712], [-8.496, 0.02, 17.737], [-12.681, 2.317, 17.68], [-11.344, 0.025, 17.72], [-1.413, 0.768, 15.609], [0.0, 3.071, 15.609], [-4.239, 0.768, 15.609], [-2.826, 3.071, 15.609], [-7.065, 0.768, 15.609], [-5.652, 3.071, 15.609], [-9.891, 0.768, 15.609], [-8.478, 3.071, 15.609], [-12.717, 0.768, 15.609], [-11.304, 3.071, 15.609], [-1.413, 2.303, 13.427], [0.0, 0.0, 13.427], [-4.239, 2.303, 13.427], [-2.826, 0.0, 13.427], [-7.065, 2.303, 13.427], [-5.652, 0.0, 13.427], [-9.891, 2.303, 13.427], [-8.478, 0.0, 13.427], [-12.717, 2.303, 13.427], [-11.304, 0.0, 13.427], [-1.413, 0.768, 11.269], [0.0, 3.071, 11.269], [-4.239, 0.768, 11.269], [-2.826, 3.071, 11.269], [-7.065, 0.768, 11.269], [-5.652, 3.071, 11.269], [-9.891, 0.768, 11.269], [-8.478, 3.071, 11.269], [-12.717, 0.768, 11.269], [-11.304, 3.071, 11.269], [-1.413, 2.303, 9.084], [0.0, 0.0, 9.084], [-4.239, 2.303, 9.084], [-2.826, 0.0, 9.084], [-7.065, 2.303, 9.084], [-5.652, 0.0, 9.084], [-9.891, 2.303, 9.084], [-8.478, 0.0, 9.084], [-12.717, 2.303, 9.084], [-11.304, 0.0, 9.084], [-1.413, 0.768, 7.0], [0.0, 3.071, 7.0], [-4.239, 0.768, 7.0], [-2.826, 3.071, 7.0], [-7.065, 0.768, 7.0], [-5.652, 3.071, 7.0], [-9.891, 0.768, 7.0], [-8.478, 3.071, 7.0], [-12.717, 0.768, 7.0], [-11.304, 3.071, 7.0]]}, "structure_after_dft": {"cell_A": [[0.0, 4.607, 0.0], [-14.13, 0.0, 0.0], [0.0, 0.0, 29.761]], "symbols": ["Ge", "Ge", "S", "S", "Ge", "Ge", "S", "S", "Ge", "Ge", "S", "S", "Ge", "Ge", "S", "S", "Os", "Os", "Os", "Os", "Os", "Os", "Os", "Os", "Os", "Os", "Os", "Os", "Os", "Os", "Os", "Os", "Os", "Os", "Os", "Os", "Os", "Os", "Os", "Os", "Os", "Os", "Os", "Os", "Os", "Os", "Os", "Os", "Os", "Os", "Os", "Os", "Os", "Os", "Os", "Os", "Os", "Os", "Os", "Os", "Os", "Os", "Os", "Os", "Os", "Os", "Os", "Os", "Os", "Os", "Os", "Os", "Os", "Os", "Os", "Os"], "positions_A": [[-21.194, 1.637, 20.03], [-19.497, 3.958, 22.714], [-21.194, 2.354, 22.446], [-19.553, 4.651, 20.266], [-17.868, 1.676, 19.998], [-16.024, 4.022, 22.376], [-17.768, 2.375, 22.354], [-16.21, 4.755, 20.122], [-14.13, 2.436, 19.559], [-12.235, 4.022, 22.376], [-14.129, 2.54, 21.858], [-12.05, 4.756, 20.122], [-10.391, 1.676, 19.998], [-8.762, 3.958, 22.714], [-10.491, 2.376, 22.354], [-8.707, 4.651, 20.267], [-1.42, 2.334, 17.626], [-0.0, 0.041, 17.651], [-4.222, 2.324, 17.669], [-2.782, 0.012, 17.672], [-7.065, 2.323, 17.667], [-5.642, 0.0, 17.691], [-9.908, 2.324, 17.669], [-8.488, 0.0, 17.691], [-12.711, 2.335, 17.626], [-11.348, 0.012, 17.672], [-1.413, 0.768, 15.589], [0.0, 3.071, 15.589], [-4.239, 0.768, 15.589], [-2.826, 3.071, 15.589], [-7.065, 0.768, 15.589], [-5.652, 3.071, 15.589], [-9.891, 0.768, 15.589], [-8.478, 3.071, 15.589], [-12.717, 0.768, 15.589], [-11.304, 3.071, 15.589], [-1.413, 2.303, 13.449], [0.0, 0.0, 13.449], [-4.239, 2.303, 13.449], [-2.826, 0.0, 13.449], [-7.065, 2.303, 13.449], [-5.652, 0.0, 13.449], [-9.891, 2.303, 13.449], [-8.478, 0.0, 13.449], [-12.717, 2.303, 13.449], [-11.304, 0.0, 13.449], [-1.413, 0.768, 11.26], [0.0, 3.071, 11.26], [-4.239, 0.768, 11.26], [-2.826, 3.071, 11.26], [-7.065, 0.768, 11.26], [-5.652, 3.071, 11.26], [-9.891, 0.768, 11.26], [-8.478, 3.071, 11.26], [-12.717, 0.768, 11.26], [-11.304, 3.071, 11.26], [-1.413, 2.303, 9.115], [0.0, 0.0, 9.115], [-4.239, 2.303, 9.115], [-2.826, 0.0, 9.115], [-7.065, 2.303, 9.115], [-5.652, 0.0, 9.115], [-9.891, 2.303, 9.115], [-8.478, 0.0, 9.115], [-12.717, 2.303, 9.115], [-11.304, 0.0, 9.115], [-1.413, 0.768, 7.052], [0.0, 3.071, 7.052], [-4.239, 0.768, 7.052], [-2.826, 3.071, 7.052], [-7.065, 0.768, 7.052], [-5.652, 3.071, 7.052], [-9.891, 0.768, 7.052], [-8.478, 3.071, 7.052], [-12.717, 0.768, 7.052], [-11.304, 3.071, 7.052]]}}], "notes_on_the_results": {"notes": ["in the first cell, the atoms of the sheet's lowest plane lie from 1.87 to 2.38 Å over the contact's top plane, and the barriers are means over places that differ by up to 0.25 eV", "a bond in the sheet has changed by over 10%, so the barriers only say where the free sheet's edges would lie"]}, "run_times": ["starting structure from the learned potential PET-MAD, 2 runs (66 to 76 atoms): 68 to 73 s each on 16 vCPUs (AMD EPYC).", "r²SCAN+rVV10 relaxation in our DFT code, 2 runs (66 to 76 atoms): 417 to 1,382 s each on 16 vCPUs (Intel Xeon).", "r²SCAN+rVV10 single point in our DFT code (66 atoms): 203 s on 16 vCPUs (AMD EPYC).", "r²SCAN+rVV10 single points on the whole and its two parts in our DFT code, 2 runs (66 to 76 atoms): 196 to 442 s each on 16 vCPUs (AMD EPYC, Intel Xeon).", "r²SCAN+rVV10 single point in our DFT code (76 atoms): 153 s on 60 vCPUs (AMD EPYC)."]}